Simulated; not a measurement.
{"formula": "LiVF3", "space_group": "R3c", "property": "electric field gradients and quadrupole couplings", "method": {"name": "r²SCAN+U (U = 1 eV on V)", "program": "dft", "known_error": "In our tests on 74 crystals, none a known magnet or with a U, 83 quadrupole couplings lay typically 10% from the measured ones, but small ones can be far off, and in four salts with nearly degenerate d orbitals Fe's Mössbauer splittings were mostly 1.6 to 3 times too large."}, "notes": ["The gradients are for atoms at rest. Vzz is the tensor's principal value of largest size. A coupling is the size of eQVzz/h, for the isotope's tabulated quadrupole moment Q (Stone, IAEA, INDC(NDS)-0833, 2021).", "The gradients are those of the magnetic state, whose order, uneven filling of the orbitals or slight distortion can give a site a gradient or an asymmetry that the structure's symmetry forbids. Where it makes a site's atoms differ, the largest is given. An NQR line leaves out the hyperfine field of that order, which would split it.", "The remaining notes are on the crystal's structure and ground state.", "In our tests on five chlorides and bromides, the gap in r²SCAN with a U was up to 1.5 eV too narrow. We have tested no fluoride, whose gap may be several eV too narrow.", "r²SCAN+U can choose the wrong magnetic order, or give one to a crystal that really has none."], "structure": {"cell": {"a": 5.167, "c": 14.115}, "sites": [["Li", "6a", 0, 0, 0], ["V", "6a", 0, 0, 0.2074], ["F", "18b", 0.0074, 0.3165, 0.1146]], "relaxed_in": "r²SCAN+U (U = 1 eV on V)", "starting_structure": "a calculated one from the Materials Project"}, "values": {"sites": {"Li": {"Vzz_1e21_V_per_m2": 0.087, "asymmetry": 0.0, "isotope": "7Li", "quadrupole_coupling_size_MHz": 0.084, "highest_NQR_line_MHz": 0.042}, "V": {"Vzz_1e21_V_per_m2": 0.07, "asymmetry": 0.0, "Vzz_axis": "along c", "isotope": "51V", "quadrupole_coupling_size_MHz": 0.088, "highest_NQR_line_MHz": 0.019}, "F": {"Vzz_1e21_V_per_m2": 5.01, "asymmetry": 0.56}}}, "ground_state": {"method": "r²SCAN+U", "program": "dft", "energy_above_hull_meV_per_atom": 23, "magnetic_order": "ferromagnetic"}, "notes_on_the_results": {"notes": ["By Löwdin's projections, V's d orbitals hold 3.50 electrons, and dxy + dx²−y² − (dxz + dyz)/2 − dz² is −0.02, with z along the axis of Vzz. These counts move charge from anions to cations, so they compare only between sites with like neighbours, and to about 0.03 electron. A positive imbalance makes Vzz more positive, but uneven p orbitals, which aren't counted, often outweigh it.", "The remaining notes are on the crystal's structure and ground state.", "The gap depends on the magnetic order: on the k-points of the final runs in r²SCAN+U, an order with opposed spins at +1.2 meV per V has a gap about 0.3 eV wider than the given order's."]}, "run_times": {"this_property": ["r²SCAN+U single point with electric field gradients (10 atoms, 432 k-points, spin-polarised): 41 s on 4 vCPUs (Intel Xeon).", "r²SCAN+U single point (10 atoms, 432 k-points, spin-polarised): 56 s on 4 vCPUs (Intel Xeon).", "Together these used 6.5 vCPU-minutes."]}}